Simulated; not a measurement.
{"formula": "Nb12NiAl3", "space_group": "Pmmm", "property": "relaxed structure and formation energy", "method": {"name": "r²SCAN", "program": "dft", "known_error": "On magnetic metals in our tests, it missed measured formation enthalpies by 0.08 eV per atom and volumes by 2% on average. Its competing phases and elements may have used any of our builds. Put on one zero, their energies agreed within 0.13 meV per atom in nine of ten, but about one magnetic run in fifty ended in another state."}, "notes": ["A learned potential took the relaxation's first steps, and DFT finished it. No distortion of lower symmetry was looked for, except any that an order of spins or orbitals brings, so the crystal may be unstable against one.", "The hull is built from a list of measured and predicted phases of these elements, in the same method. Most of those were relaxed by a learned potential and then loosely by DFT, which in a few left the potential's cell as it was.", "In our tests the cohesive energies of 22 transition metals missed by 0.4 eV per atom on average, and a compound carries its elements' errors in proportion.", "The states at the Fermi level are averaged over about 0.1 eV.", "A label such as Nb1 counts that element's sites, in the structure's order.", "The formation energy is relative to bcc Nb, ferromagnetic fcc Ni and fcc Al.", "Our list of phases has no other structure of this formula, so none was compared."], "caution": "Some of these results are doubtful; see the notes after them.", "structure": {"cell": {"a": 5.137, "b": 5.162, "c": 10.335}, "sites": [["Nb", "2m", 0, 0.256, 0], ["Nb", "2n", 0, 0.2436, 0.5], ["Nb", "2s", 0.5, 0, 0.1187], ["Nb", "2s", 0.5, 0, 0.3711], ["Nb", "4x", 0.2511, 0.5, 0.245], ["Ni", "1f", 0.5, 0.5, 0], ["Al", "1h", 0.5, 0.5, 0.5], ["Al", "2q", 0, 0, 0.2511]], "relaxed_in": "r²SCAN", "before_relaxation": {"source": "a calculated one from the Alexandria database", "space_group": "Pmmm", "cell": {"a": 5.18, "b": 5.197, "c": 10.372}, "sites": [["Nb", "2m", 0, 0.2548, 0], ["Nb", "2n", 0, 0.2461, 0.5], ["Nb", "2s", 0.5, 0, 0.1207], ["Nb", "2s", 0.5, 0, 0.3714], ["Nb", "4x", 0.2505, 0.5, 0.2453], ["Ni", "1f", 0.5, 0.5, 0], ["Al", "1h", 0.5, 0.5, 0.5], ["Al", "2q", 0, 0, 0.2517]]}}, "values": {"formation_energy_eV_per_atom": -0.187, "energy_above_hull_meV_per_atom": 41, "cohesive_energy_eV_per_atom": 5.98, "band_gap_eV": 0.0, "states_at_fermi_level_per_eV_per_atom": 1.21, "unenhanced_sommerfeld_coefficient_mJ_per_K2_per_mol_of_atoms": 2.85, "density_g_per_cm3": 7.6, "volume_Å3_per_atom": 17.13, "magnetic_order": "ferromagnetic", "kind_of_order_is_decided_in_this_method": false, "net_moment_μB_per_formula_unit": 0.44, "dimensions_of_bonding": 3, "is_polar": false, "nearest_neighbours_Å": {"Nb–Nb": 2.45, "Nb–Ni": 2.84, "Nb–Al": 2.85}, "neighbours": {"Nb1 and Nb3": "10 Nb (2 at 2.45 to 2.64 and 8 at 3.11 to 3.16 Å), 2 Ni at 2.86 Å and 2 Al at 2.91 Å", "Nb2 and Nb4": "10 Nb (2 at 2.52 to 2.66 and 8 at 3.15 to 3.22 Å) and 4 Al at 2.85 to 2.90 Å", "Nb5": "10 Nb (2 at 2.56 to 2.58 and 8 at 3.11 to 3.22 Å), 1 Ni at 2.84 Å and 3 Al (2 at 2.89 and 1 at 2.93 Å)", "Ni": "12 Nb (4 at 2.84 and 8 at 2.86 Å) [icosahedron]", "Al1 and Al2": "12 Nb at 2.85 to 2.93 Å [icosahedron]"}, "lowest_mixture_of_other_formulas": [{"formula": "Nb2Al", "space_group": "P4_2/mnm", "share_of_atoms": 0.562, "formation_energy_eV_per_atom": -0.349, "structure_is_from": "the Materials Project"}, {"formula": "Nb", "share_of_atoms": 0.25}, {"formula": "Nb2Ni", "space_group": "I4/mcm", "share_of_atoms": 0.188, "formation_energy_eV_per_atom": -0.169, "structure_is_by_analogy": true}], "energy_above_that_mixture_meV_per_atom": 41}, "notes_on_the_results": {"notes": ["The magnetic order is undecided, since the lowest states are too close to rank with confidence. DFT often gives a metal weak moments that the real one lacks, so this one's may not be real."]}, "run_times": {"relaxation_and_ground_state": ["The learned potential PET-OMat, first guess at the structure, which DFT may not use (16 atoms): 14 s on 4 vCPUs (AMD EPYC).", "r²SCAN single point, 2 runs (16 atoms): 21 s (144 k-points, light settings) and 24 s (48 k-points, spin-polarised) on 4 vCPUs (AMD EPYC).", "r²SCAN single point, 12 runs (16 atoms): from 10 s (144 k-points, spin-polarised, light settings) to 43 s (320 k-points, spin-polarised) on 16 vCPUs (AMD EPYC), summing to 4.0 min.", "r²SCAN relaxation, 2 runs (16 atoms, 144 k-points, spin-polarised, 6 steps): 49 to 59 s each on 16 vCPUs (AMD EPYC).", "r²SCAN single point with band energies (16 atoms, 320 k-points, bands at 170 k-points, spin-polarised): 54 s on 16 vCPUs (AMD EPYC).", "Together these used 1.9 vCPU-hours."]}}